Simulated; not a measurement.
{"formula": "La2Pd3InAl4", "space_group": "P-4m2", "property": "optical response and colour of a metal", "method": {"name": "r²SCAN", "program": "dft", "known_error": "In our tests on 21 metals, its reflectance near 633 nm missed the measured one by 4 percentage points in the median, but by 19 to 28 in copper, TiN and AuAl₂, and in an earlier test by 38 in VN."}, "notes": ["The spectrum is that of independent particles, without local fields or spin–orbit coupling. The free electrons' damping isn't calculated, but taken as 0.1 eV. The transitions between bands are smeared by 0.1 eV, and their lifetimes, which would smooth peaks and dips, are left out.", "A reflectance is a flat surface's at normal incidence, and the colour is that of its mirror reflection in daylight. They and ε are means over polarisations. The film is free-standing and has that mean ε, and the sunlight is AM1.5G. The sphere is far smaller than the wavelength, and a value for a range is a mean over photon energy.", "r²SCAN misplaces the f levels of La, so the transitions from or to them are unreliable.", "The lowest plasmon is taken as the first energy at which ε₁ rises through zero with an ε₂ under 2, or under 5 if that zero is sharp. The strongest peak of energy loss can lie far higher. Over 8 eV ε₁ often grazes zero, so the plasmon can be many eV wide, and another zero could have counted. Its energy hasn't been tested against measurement."], "structure": {"cell": {"a": 4.386, "c": 10.723}, "sites": [["La", "2g", 0, 0.5, 0.2572], ["Pd", "1a", 0, 0, 0], ["Pd", "2g", 0, 0.5, 0.6215], ["In", "1b", 0.5, 0.5, 0], ["Al", "1c", 0.5, 0.5, 0.5], ["Al", "1d", 0, 0, 0.5], ["Al", "2g", 0, 0.5, 0.8536]], "relaxed_in": "r²SCAN", "starting_structure": "a calculated one from the Alexandria database"}, "values": {"unscreened_plasma_energy_of_free_electrons_eV": 3.93, "least_unscreened_plasma_energy_over_polarisations_eV": 2.53, "polarisation_of_plasmon_and_onset": "across c", "lowest_plasmon_eV": 12.95, "interband_onset_eV": null, "reflectance_percent": {"450 nm": 50, "550 nm": 56, "633 nm": 53, "650 nm": 53}, "permittivity_at_633_nm": {"ε1": -2.5, "ε2": 15}, "interband_ε2": {"0.5 eV": 85, "0.75 eV": 43, "1 eV": 25, "1.25 eV": 25, "1.5 eV": 20, "2 eV": 15, "3 eV": 7.4, "5 eV": 8.1}, "plasmonic_quality_−ε1/ε2_at_633_nm": 0.16, "colour_CIELAB": {"L*": 79, "a*": -3, "b*": 5, "C*": 6}, "sunlight_absorbed_by_an_opaque_piece_percent": 40, "daylight_through_a_10_nm_film_percent": 29, "width_of_hyperbolic_range_eV": 0.0, "absorption_of_a_small_sphere_in_water_um2_per_um3": {"400 to 700 nm": 24, "700 to 1350 nm": 6.3}, "mean_interband_ε2_from_800_to_2500_nm": 35}, "ground_state": {"method": "r²SCAN", "program": "dft", "energy_above_hull_meV_per_atom": 63, "magnetic_order": "none"}, "notes_on_the_results": {"notes": ["The free electrons' plasma energy is 3.93 eV (4.5 across c and 2.5 along c). The plasmon is given for light polarised across c, where the crystal conducts best. That polarisation's ε₁ first rises through zero at 3.13 eV, but with an ε₂ of 6.6 that is too damped to count as a plasmon. The lowest zero that is sharp, or has little loss, is the plasmon at 12.95 eV.", "For light polarised across c, the ε₂ of the transitions between bands is already over 1 at 0.3 eV, the lowest energy that is looked at, so no onset is given. A clear window, in which it stays under 1 just above the plasmon, is looked for only where the plasmon lies under 5 eV.", "At 633 nm, depending on the polarisation, it reflects 50% across c and 58% along c, a contrast of 8 points.", "Between 0.5 and 5 eV, a small sphere of it in water absorbs with its most prominent peak at 2.96 eV, where its cross-section for each volume is 40 μm² per μm³ and ε is −2.0 + 6.8i for the polarisation that absorbs most. By 5 eV that cross-section has risen further, to 61. The sphere's plasmon needs ε₁ near −3.5 and a small ε₂.", "From 3.28 eV to 3.50 eV, ε₁ is negative for one polarisation and positive for another, and that is the widest of several such stretches. But to count as hyperbolic it has to be larger in size than ε₂ in both, and no such range is 0.05 eV wide. Within that stretch it comes nearest at 3.36 eV, where ε is 1.1 + 8.5i across c and −0.56 + 9.5i along c."]}, "run_times": {"this_property": ["r²SCAN single point with independent-particle optics (10 atoms, 294 k-points, 147-point k-mesh for the optics, 153 bands, k·p interpolation between the k-points): 1.7 min on 4 vCPUs (AMD EPYC)."]}}